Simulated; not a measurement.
{"formula": "Cu2CoTi3(PO4)6", "space_group": "P1", "property": "magnetic ground state among collinear orders", "method": {"name": "r²SCAN+U (U = 2.3 eV on Co and 1.4 eV on Ti)", "program": "dft", "known_error": "On oxides and halides with a U in our tests, it told rightly whether a magnet has a net moment or is an antiferromagnet in 158 of 184, missed measured ordered moments by 0.3 μB on average, and gave an order to 10 of 11 that really have none. Its competing phases and elements may have used any of our builds. Put on one zero, their energies agreed within 0.13 meV per atom in nine of ten, but about one magnetic run in fifty ended in another state."}, "notes": ["The moments are spins alone, and a site's is that within a sphere whose radius is about 0.4 of its atom's shortest bond.", "A label such as Cu1 counts that element's sites, in the structure's order.", "r²SCAN binds monovalent Cu in oxides too weakly against divalent Cu and the metal, by about 0.1 eV for each Cu atom in our test against measurement. So it makes Cu₂O unstable against CuO and Cu, though the real one is stable.", "With a U, an order of the d orbitals can distort a crystal far more than it really does."], "caution": "Some of these results are doubtful; see the notes after them.", "structure": {"cell": {"a": 8.331, "b": 8.374, "c": 8.571, "alpha": 91.93, "beta": 118.33, "gamma": 118.65}, "sites": [["Cu", "1a", 0, 0, 0], ["Cu", "1a", 0.0025, 0.5006, 0.5032], ["Co", "1a", 0.7191, 0.1378, 0.8581], ["Ti", "1a", 0.295, 0.8622, 0.1522], ["Ti", "1a", 0.2975, 0.3594, 0.6535], ["Ti", "1a", 0.7171, 0.6443, 0.3579], ["P", "1a", 0.2145, 0.9567, 0.7584], ["P", "1a", 0.2176, 0.4485, 0.97], ["P", "1a", 0.4861, 0.7457, 0.5384], ["P", "1a", 0.5299, 0.2543, 0.4728], ["P", "1a", 0.7986, 0.5531, 0.0393], ["P", "1a", 0.8032, 0.046, 0.2567], ["O", "1a", 0.0239, 0.7599, 0.5954], ["O", "1a", 0.0502, 0.2549, 0.9636], ["O", "1a", 0.1812, 0.9551, 0.923], ["O", "1a", 0.1825, 0.4339, 0.7758], ["O", "1a", 0.2002, 0.122, 0.6929], ["O", "1a", 0.2034, 0.6176, 0.0202], ["O", "1a", 0.3048, 0.5857, 0.559], ["O", "1a", 0.3425, 0.0929, 0.2796], ["O", "1a", 0.3679, 0.8096, 0.3814], ["O", "1a", 0.4133, 0.3232, 0.5238], ["O", "1a", 0.4277, 0.9832, 0.8187], ["O", "1a", 0.4473, 0.4998, 0.1203], ["O", "1a", 0.5754, 0.5136, 0.8822], ["O", "1a", 0.5757, 0.0032, 0.1921], ["O", "1a", 0.5788, 0.66, 0.4718], ["O", "1a", 0.6565, 0.1982, 0.6222], ["O", "1a", 0.6763, 0.9019, 0.7264], ["O", "1a", 0.6968, 0.4153, 0.4383], ["O", "1a", 0.8203, 0.89, 0.3369], ["O", "1a", 0.8225, 0.3939, 0.0021], ["O", "1a", 0.8348, 0.0424, 0.0961], ["O", "1a", 0.8358, 0.5851, 0.2349], ["O", "1a", 0.9749, 0.7531, 0.0515], ["O", "1a", 0.9778, 0.2437, 0.4179]], "relaxed_in": "r²SCAN+U (U = 2.3 eV on Co and 1.4 eV on Ti)", "starting_structure": "a calculated one from the Materials Project"}, "values": {"magnetic_order": "ferromagnetic", "kind_of_order_is_decided_in_this_method": false, "net_moment_μB_per_formula_unit": 5.0, "magnetisation_T": 0.13, "site_moments_μB": {"Cu1": 0.69, "Cu2": 0.62, "Co": 2.76, "O16": 0.04, "O11": 0.05, "O20": 0.05, "O7": 0.04, "O24": 0.03, "O3": 0.05, "O23": 0.04, "O18": 0.04, "O1": 0.03, "O17": 0.04, "O21": 0.06, "O2": 0.07}, "spin_polarisation_at_fermi_level_percent": -100, "whole_band_gap_of_the_insulating_spin_eV": 2.77, "list_of_orders": [{"order": "parallel spins", "energy_meV_per_magnetic_atom": 0}, {"order": "spins opposed in none of the Co–Cu1 pairs at 2.88 Å, none of the Co–Cu2 pairs at 4.96 Å, all at 5.00 Å and none of the Cu1–Cu2 pairs at 5.88 Å", "energy_meV_per_magnetic_atom": 0.0}, {"order": "spins opposed in none of the Co–Cu1 pairs at 2.88 Å, half of the Co–Cu2 pairs at 4.96 Å, all at 5.00 Å and none of the Cu1–Cu2 pairs at 5.88 Å", "energy_meV_per_magnetic_atom": 0.2}, {"order": "spins opposed in all of the Co–Cu1 pairs at 2.88 Å, half of the Co–Cu2 pairs at 4.96 Å, all at 5.00 Å and none of the Cu1–Cu2 pairs at 5.88 Å", "energy_meV_per_magnetic_atom": 5.3}, {"order": "Co opposed to Cu (spins opposed in all of the Co–Cu1 pairs at 2.88 Å, all of the Co–Cu2 pairs at 4.96 Å, all at 5.00 Å and none of the Cu1–Cu2 pairs at 5.88 Å)", "energy_meV_per_magnetic_atom": 16.4}]}, "ground_state": {"method": "r²SCAN+U", "program": "dft", "energy_above_hull_meV_per_atom": 45}, "notes_on_the_results": {"notes": ["By their coarse meshes of k-points, the list's energies can be several meV off.", "The polarisation is averaged over about 0.1 eV, and is negative since it favours the minority spin.", "The crystal's relaxation began in space group R3 with 36 atoms in the primitive cell, and didn't keep that symmetry.", "The magnetic order is undecided, since the lowest states are too close to rank with confidence. One of them has opposed spins and no net moment, and the values are for another.", "This is the lowest state found from 33 collinear starts. The list's distances and energies, per Cu or Co atom, are from rougher runs with fewer k-points, on the structure relaxed from parallel spins. The list leaves out further states, from +0.4 up.", "The electrons with a U may settle in several states, and this is the lowest that a search found in this cell. The orbitals with a U have less symmetry than the starting structure, and the atoms were free to follow.", "The ground state's Fermi level lies about 0.1 eV above a gap of about 0.6 eV, with 1 electron between them for every 36 atoms, and about 0.3 eV below a gap of about 1.5 eV, with 2 holes between them for every 36 atoms. It is a half-metal, with its gap in the majority spin.", "The crystal comes out as a metal with its U, which suits insulators: a U favours moments, and an order of charges or orbitals that would open a gap can be missed."]}}